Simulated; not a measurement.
{"formula": "Rb2KInF6", "space_group": "Fm-3m", "property": "Seebeck coefficient against doping and temperature", "of": {"carriers": "holes"}, "method": {"name": "Boltzmann equation at a constant relaxation time, on r²SCAN's bands with spin–orbit coupling", "program": "The DFT code and BoltzTraP2 26.3.1", "known_error": "In our only tests with gaps over 1 eV in r²SCAN, on three oxides and TiCoSb, whose gaps reach 2.2 eV, it fell short of all 14 measured coefficients, typically by a third."}, "notes": ["BoltzTraP2 interpolated the bands from 59 k-points that symmetry leaves distinct, and misses further points near the edges by about 2 meV.", "Each mass is that of one parabolic band with as many holes and the same conductivity or Seebeck coefficient.", "While one sign of carrier conducts, the coefficient depends on how the relaxation time changes with energy, and not on its length. The second set of values has scattering in proportion to the density of states, which in doped crystals missed measurements by more, nearly always falling short, and sometimes had the wrong sign.", "Doping only moves the Fermi level in the static crystal's bands, which is crude at 10²¹ per cm³. Phonon drag and polarons are left out, and whether the crystal can be so doped or so heated isn't calculated.", "The remaining notes are on the crystal's structure and ground state.", "A real form can lie above another if it is made at high pressure or temperature. DFT can also misrank two forms, as r²SCAN puts rutile above anatase, and hcp Co above bcc.", "The gap of a halide in r²SCAN is typically 25 to 35% too narrow, by our tests."], "caution": "Some of these results are doubtful; see the notes after them.", "structure": {"cell": {"a": 9.121}, "sites": [["Rb", "8c", 0.25, 0.25, 0.25], ["K", "4a", 0, 0, 0], ["In", "4b", 0.5, 0.5, 0.5], ["F", "24e", 0.2729, 0, 0]], "relaxed_in": "r²SCAN", "starting_structure": "a measured one from the Crystallography Open Database"}, "values": {"net_doping_per_cm3": [1e+18, 1e+19, 1e+20, 1e+21], "seebeck_coefficient_microvolt_per_K": {"300 K": [807, 609, 410, 211], "600 K": [847, 649, 450, 250], "900 K": [871, 673, 474, 275]}, "seebeck_coefficient_with_scattering_by_density_of_states_microvolt_per_K": {"300 K": [800, 602, 403, 208], "600 K": [843, 645, 446, 246], "900 K": [864, 665, 466, 266]}, "conductivity_over_relaxation_time_1e18_per_ohm_m_s": {"300 K": [0.0083, 0.083, 0.82, 8.0], "600 K": [0.0061, 0.061, 0.61, 5.9], "900 K": [0.0044, 0.044, 0.44, 4.3]}, "fermi_level_below_the_valence_band_top_eV": {"300 K": [-0.19, -0.13, -0.07, -0.01], "600 K": [-0.43, -0.31, -0.19, -0.06], "900 K": [-0.68, -0.5, -0.32, -0.14]}, "conductivity_mass_in_electron_masses": {"300 K": [3.4, 3.4, 3.4, 3.5], "600 K": [4.6, 4.6, 4.6, 4.8], "900 K": [6.4, 6.4, 6.4, 6.6]}, "seebeck_mass_in_electron_masses": {"300 K": [11, 11, 11, 11], "600 K": [7.7, 7.7, 7.7, 7.3], "900 K": [6.2, 6.2, 6.2, 6.0]}, "highest_power_factor_over_relaxation_time_1e10_W_per_m_K2_s": {"300 K": 35, "600 K": 37, "900 K": 32}, "doping_at_that_power_factor_per_cm3": {"300 K": 1e+21, "600 K": 1e+21, "900 K": 1e+21}, "seebeck_coefficient_at_that_power_factor_microvolt_per_K": {"300 K": 211, "600 K": 250, "900 K": 275}, "gap_of_these_bands_eV": 6.27}, "ground_state": {"method": "r²SCAN", "program": "dft", "energy_above_hull_meV_per_atom": 15, "magnetic_order": "none"}, "notes_on_the_results": {"notes": ["The bands have a gap of 6.27 eV, against a gap of 6.27 eV without spin–orbit coupling.", "Within 0.3 eV of their top, the valence bands have maxima at L (one valley), at L (4 valleys, 0.01 eV lower), at Γ (one valley, 0.20 eV lower), at a point near k = (0.18, 0.18, 0.18) (one valley, 0.21 eV lower) and further off at other points. Here k is in the reciprocal axes of the conventional cell. Valleys with a barrier of under 15 meV between them count as one.", "The highest power factor is sought among the dopings of 10¹⁷ to 10²¹ per cm³ that give the coefficient the carriers' own sign, and leave the Fermi level within 0.5 eV of the gap. At 300, 600 and 900 K it is still rising at one of those limits.", "The remaining notes are on the crystal's structure and ground state.", "The crystal lies 15 meV per atom above another structure of this formula, a measured one (COD 1529484) in space group P2_1/c."]}, "run_times": {"this_property": ["r²SCAN+SOC single point with band energies, 2 runs (10 atoms, 4×4×4 k-mesh): 6 s (bands at 16 k-points) and 19 s (bands at 72 k-points) on 16 vCPUs (Intel Xeon).", "r²SCAN+SOC single point with band energies (10 atoms, 4×4×4 k-mesh, bands at 7 k-points): 17 s on 4 vCPUs (Intel Xeon).", "BoltzTraP2, band interpolation and Boltzmann transport (10 atoms, 15 bands, 59 irreducible k-points): 6 s on 4 vCPUs (Intel Xeon).", "BoltzTraP2, band interpolation and search for valleys (10 atoms, 15 bands, 59 irreducible k-points): 2 s on 4 vCPUs (Intel Xeon).", "Together these used 8.3 vCPU-minutes."]}}